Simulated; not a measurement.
{"formula": "Sr4BiNTe", "space_group": "I4mm", "property": "piezoelectric response", "method": {"name": "r²SCAN+rVV10, from the Berry phases and stresses of strained cells, the Born charges and the vibrations at Γ, at 0 K, with the response to a field in r²SCAN", "program": "dft", "known_error": "In our tests of r²SCAN on three crystals like wurtzite, d₃₃ was 2 to 20% from the measured one, and a soft crystal's coefficients, or those whose electrons' and atoms' parts largely cancel, can be much further off."}, "notes": ["The coefficients are the independent ones of one domain, in Voigt's notation, with x along a and y in the plane of a and b. e is for a held strain, and d for a free crystal. Both change sign in the inverted crystal.", "The values leave out spin–orbit coupling.", "The remaining notes are on the crystal's structure and ground state.", "Without spin–orbit coupling, the gap in r²SCAN+rVV10 of a compound of Pb, Bi or Po can be far wider than the real one, as it is in PbTe and Bi₂Te₃.", "With spin–orbit coupling a gap in r²SCAN+rVV10 is usually too narrow, so it needn't be nearer the real one than the gap without."], "structure": {"cell": {"a": 5.073, "c": 17.073}, "sites": [["Sr", "2a", 0, 0, 0], ["Sr", "2a", 0, 0, 0.3198], ["Sr", "4b", 0, 0.5, 0.1603], ["Bi", "2a", 0, 0, 0.8003], ["N", "2a", 0, 0, 0.1457], ["Te", "2a", 0, 0, 0.5173]], "relaxed_in": "r²SCAN+rVV10", "starting_structure": "a calculated one, made by putting other elements into a structure from the Materials Project or the Crystallography Open Database and relaxing it with the learned potential PET-OMat"}, "values": {"largest_longitudinal_e_C_per_m2": 0.99, "largest_longitudinal_d_pC_per_N": 22.9, "largest_shear_d_pC_per_N": 24.3, "size_of_hydrostatic_d_pC_per_N": 1.5, "largest_longitudinal_g_mV_m_per_N": 139, "largest_thickness_coupling_k2_percent": 9.5, "largest_shear_thickness_coupling_k2_percent": 7.0, "largest_clamped_film_e31f_C_per_m2": 0.8, "largest_harvesting_figure_GPa": 4.3, "e_C_per_m2": {"e15": 0.2, "e31": -0.4, "e33": 0.99}, "d_pC_per_N": {"d15": 9.7, "d31": -10.7, "d33": 22.9}, "elastic_constants_GPa": {"C11": 83.1, "C12": 14.4, "C13": 28.1, "C33": 69.5, "C44": 20.2, "C66": 31.5}}, "ground_state": {"method": "r²SCAN+rVV10", "program": "dft", "energy_above_hull_meV_per_atom": 31, "magnetic_order": "none"}, "notes_on_the_results": {"notes": ["The longitudinal e is largest in size along c, at +0.99 C/m². Of that, −0.02 comes from the electrons with the atoms held, and +1.01 from the atoms' shifts.", "A plate's most nearly longitudinal thickness vibration has a coupling k² of up to 9.5%, with the plate's normal along c. Along it, the static permittivity with the cell held is 15.1, and the stiffness against stretching is 70 GPa. A shear thickness vibration's k² is up to 7.0%, with the normal along (x, y, z) = (0.45, 0.45, 0.77). Its motion is along (x, y, z) = (−0.54, −0.54, 0.65), with an e of 0.51 C/m² in size and a stiffness at zero field of 23.2 GPa. The static permittivity along that normal is 16.6.", "In a film that its substrate holds in the plane, the transverse coefficient e₃₁,f, which is the charge on its faces for a stretch in the plane, is up to 0.80 C/m² in size, with the film's normal along c. With that normal, e₃₁,f is −0.80 C/m² for any stretch in the plane. Of the −0.80, 0.00 comes from the electrons with the atoms held, and −0.80 from the atoms' shifts. The harvesting figure e₃₁,f²/ε is up to 4.3 GPa, with the normal along c, where the film's relative permittivity is 16.7.", "In size, the largest longitudinal d is 22.9 pC/N, along c. The largest voltage coefficient g of a plate with electrodes on its faces, which is d over the free crystal's permittivity, both along its normal, is 139 mV m/N, along c. The largest shear coefficient of any cut is 24.3 pC/N in size, with the field along any direction 39° from c, and the shear in a plane that contains the field. The hydrostatic coefficient, which is the polarisation that an equal pressure on all sides gives, is 1.5 pC/N in size. For a field along the polar axis, in whichever sense gives the larger result, the least of the three principal strain coefficients is −10.7 pC/N."]}, "run_times": {"this_property": ["r²SCAN+rVV10 finite-difference Γ-point phonons with their ground state (7 atoms, 100 k-points): 30 s on 16 vCPUs (Intel Xeon 6975P-C).", "r²SCAN DFPT permittivity and Born charges with their ground state (7 atoms, 100 k-points, further k-points of its own for the field's response): 25 s on 16 vCPUs (AMD EPYC).", "r²SCAN+rVV10 single point with Berry-phase polarisation, 3 runs (7 atoms, 7×7×7 k-mesh): 23 to 30 s each on 4 vCPUs (Intel Xeon), summing to 82 s.", "r²SCAN+rVV10 single point with Berry-phase polarisation, 2 runs (7 atoms, 7×7×7 k-mesh): 7 to 20 s each on 16 vCPUs.", "Together these used 27 vCPU-minutes."]}}